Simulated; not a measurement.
{"formula": "Cs2PCl7", "space_group": "Fm-3m", "property": "band gap", "method": {"name": "HSE06, without phonons or spin–orbit coupling, but for the values that name the coupling", "program": "dft", "known_error": "In our tests on 150 semiconductors to which it gave 1 to 4 eV, HSE06 missed the measured gap by 0.3 eV on average, and was up to about 1 eV too narrow in ionic ones."}, "values": {"band_gap_eV": 1.88, "gap_type": "indirect", "valence_top_at": "L", "conduction_bottom_at": "Γ", "least_direct_gap_eV": 2.35, "least_direct_gap_at": "X", "band_gap_with_spin_orbit_eV": 1.85}, "structure": {"cell": {"a": 10.418}, "sites": [["Cs", "8c", 0.25, 0.25, 0.25], ["P", "4a", 0, 0, 0], ["Cl", "4b", 0.5, 0.5, 0.5], ["Cl", "24e", 0.2105, 0, 0]], "relaxed_in": "r²SCAN+rVV10", "starting_structure": "a calculated one from the Alexandria database"}, "ground_state": {"method": "r²SCAN+rVV10", "program": "dft", "energy_above_hull_meV_per_atom": 31, "band_gap_eV": 1.28, "magnetic_order": "none"}, "notes_on_the_results": {"notes": ["The gap with spin–orbit coupling is HSE06's, less the 0.03 eV that the coupling takes from the gap in r²SCAN on this structure."]}, "run_times": {"this_property": ["HSE06 single point (10 atoms, 4×4×4 k-mesh): 7 s on 16 vCPUs (Intel Xeon).", "r²SCAN single point, 2 runs (10 atoms): 5 s (5×5×5 k-mesh) and 7 s (3×3×3 k-mesh) on 4 vCPUs (Intel Xeon).", "r²SCAN single point with band energies, 2 runs (10 atoms, 3×3×3 k-mesh): 5 s (bands at 8 k-points) and 14 s (bands at 21 k-points) on 4 vCPUs (Intel Xeon).", "r²SCAN+SOC single point with band energies (10 atoms, 3×3×3 k-mesh, with a search for the band edges over many further k-points): 5 s on 16 vCPUs (Intel Xeon).", "Together these used 5.3 vCPU-minutes.", "Of these, the runs added for a study of the band edges with spin–orbit coupling (methods run: r²SCAN, r²SCAN+SOC) used 3.4 vCPU-minutes.", "A calculation may also rest on runs that weren't added for it."]}}